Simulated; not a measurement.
{"formula": "TlMgVO4", "space_group": "F-43m", "property": "effective masses", "method": {"name": "r²SCAN without spin–orbit coupling or phonons, as the bare bands' conductivity masses, averaged over each edge's carriers at 300 K", "program": "The DFT code and BoltzTraP2 26.3.1", "known_error": "Without spin–orbit coupling, masses in compounds of Tl, Pb, Bi, Po or At can be far off, and in our tests on two lead chalcogenides were about four times the measured ones or more."}, "notes": ["The distance to the next band is the least at one k-point, among the states within 0.1 eV of the edge.", "Spin–orbit coupling on its heavy atoms can change the masses markedly.", "Coordinates of k are in the reciprocal axes of the conventional cell.", "The remaining notes are on the crystal's structure and ground state.", "In our tests on thirteen oxides of pentavalent V, the gap in r²SCAN was from 13% narrower than the measured one to 30% wider, and more often wider.", "With spin–orbit coupling a gap in r²SCAN is usually too narrow, so it needn't be nearer the real one than the gap without."], "caution": "Some of these results are doubtful; see the notes after them.", "values": {"electron_mass_mₑ": 1.8, "electron_density_of_states_mass_mₑ": 7.3, "effective_density_of_conduction_states_at_300_K_per_cm3": 4.9e+20, "conduction_bottom_at": "near k = (0.55, 0, 0)", "distance_to_the_next_conduction_band_eV": 0.1, "hole_mass_mₑ": 2.7, "hole_density_of_states_mass_mₑ": 13, "effective_density_of_valence_states_at_300_K_per_cm3": 1.2e+21, "valence_top_at": "L", "distance_to_the_next_valence_band_eV": 0.0}, "structure": {"cell": {"a": 8.308}, "sites": [["Tl", "4a", 0, 0, 0], ["Mg", "4c", 0.25, 0.25, 0.25], ["V", "4b", 0.5, 0.5, 0.5], ["O", "16e", 0.3818, 0.3818, 0.3818]], "relaxed_in": "r²SCAN", "starting_structure": "a calculated one from the Alexandria database"}, "ground_state": {"method": "r²SCAN", "program": "dft", "energy_above_hull_meV_per_atom": 94, "magnetic_order": "none"}, "notes_on_the_results": {"notes": ["HSE06 puts the conduction bottom at L, so the electrons' masses may differ from these.", "With spin–orbit coupling the valence top is at Γ, so the holes' masses may differ from these."]}, "run_times": {"this_property": ["r²SCAN single point with band energies, 4 runs (7 atoms, 4×4×4 k-mesh): from 7 s (bands at 20 k-points) to 22 s (bands at 124 k-points) on 4 vCPUs (Intel Xeon), summing to 52 s.", "r²SCAN single point with band energies, 3 runs (7 atoms, 4×4×4 k-mesh): from 7 s (bands at 245 k-points) to 13 s (bands at 320 k-points) on 16 vCPUs (Intel Xeon), summing to 32 s.", "BoltzTraP2, band interpolation and Boltzmann transport (7 atoms, 6 bands, 401 irreducible k-points): 21 s on 4 vCPUs (AMD EPYC).", "Together these used 13 vCPU-minutes."]}}